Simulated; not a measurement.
{"formula": "CuC10N3H9Cl2", "space_group": "C2", "property": "effective masses", "method": {"name": "r²SCAN+rVV10 without spin–orbit coupling or phonons, as the bare bands' conductivity masses, averaged over each edge's carriers at 300 K", "program": "The DFT code and BoltzTraP2 26.3.1"}, "notes": ["A carrier's mass is the harmonic mean over directions.", "The distance to the next band is the least at one k-point, among the states within 0.1 eV of the edge.", "A density-of-states mass is that of one band with both spins which would hold as many carriers.", "The moments are held in their order, which a real crystal may have lost at 300 K. Another order, even of nearly the same energy, can halve or double a heavy mass.", "Coordinates of k are in the reciprocal axes of the conventional cell.", "The remaining notes are on the crystal's structure and ground state.", "r²SCAN binds monovalent Cu in halides too weakly against divalent Cu and the metal, by 0.3 to 0.5 eV for each Cu atom in our tests against measurement. So it makes the real CuCl, CuBr and CuI unstable, and halides with less Cu too stable.", "Without a U, the gap in r²SCAN+rVV10 of a compound with moments on an open d shell can be several times too narrow.", "r²SCAN+rVV10 can choose the wrong magnetic order, or give one to a crystal that really has none."], "caution": "Some of these results are doubtful; see the notes after them.", "structure": {"cell": {"a": 14.042, "b": 7.662, "c": 4.98, "beta": 94.01}, "sites": [["Cu", "2a", 0, 0.0024, 0], ["C", "4c", 0.0589, 0.6546, 0.2012], ["C", "4c", 0.1048, 0.541, 0.39], ["C", "4c", 0.1292, 0.893, 0.423], ["C", "4c", 0.1633, 0.6093, 0.5971], ["C", "4c", 0.1759, 0.7895, 0.6155], ["N", "2a", 0, 0.5821, 0], ["N", "4c", 0.0715, 0.8283, 0.2184], ["H", "2a", 0, 0.449, 0], ["H", "4c", 0.0926, 0.4019, 0.3704], ["H", "4c", 0.1358, 0.0336, 0.4285], ["H", "4c", 0.1978, 0.523, 0.7462], ["H", "4c", 0.2205, 0.8487, 0.7763], ["Cl", "4c", 0.1169, 0.1944, 0.9356]], "relaxed_in": "r²SCAN+rVV10", "starting_structure": "a measured one from the Crystallography Open Database"}, "values": {"electron_mass_mₑ": 19, "electron_masses_by_direction_mₑ": {"at 13° from the normal to the ab plane": 14, "along b": 21, "at 13° from a": 24}, "electron_density_of_states_mass_mₑ": 6.0, "effective_density_of_conduction_states_at_300_K_per_cm3": 3.6e+20, "conduction_bottom_at": "zone-boundary point k = (1, 0, −0.5)", "distance_to_the_next_conduction_band_of_its_spin_eV": 1.97, "distance_to_the_conduction_bottom_of_the_other_spin_eV": 2.01, "hole_mass_mₑ": 6.1, "hole_masses_by_direction_mₑ": {"at 14° from [101]": 2.9, "along b": 9.6, "at 30° from c": 27}, "hole_density_of_states_mass_mₑ": 9.6, "effective_density_of_valence_states_at_300_K_per_cm3": 7.5e+20, "valence_top_at": "near k = (0.75, 0.25, 0.17)", "distance_to_the_next_valence_band_of_its_spin_eV": 0.31, "distance_to_the_valence_top_of_the_other_spin_eV": 0.02}, "ground_state": {"method": "r²SCAN+rVV10", "program": "dft", "energy_above_hull_meV_per_atom": 228, "magnetic_order": "ferromagnetic", "kind_of_order_is_decided_in_this_method": false}, "notes_on_the_results": {"notes": ["HSE06 puts the valence top near k = (0.62, 0, 0.29), so the holes' masses may differ from these.", "The gap of these bands, 0.99 eV, is well under HSE06's, 2.35, but HSE06 can overstate the gaps of such compounds, so either may be the nearer.", "The remaining notes are on the crystal's structure and ground state.", "Its volume ends 6% smaller than in the measured structure from which it began. The calculation leaves out thermal and zero-point expansion.", "The magnetic order is undecided, since the lowest states are too close to rank with confidence.", "The gap depends on the order: in r²SCAN+rVV10 and on the same k-points, another state, with opposed spins and no net moment, has a gap that is 0.06 eV wider."], "on_the_method": {"known_error": "We have no test on magnets or on crystals of molecules or on bands as narrow as its electrons' and holes', whose masses depend strongly on the functional, and whose real carriers often hop as small polarons."}}, "run_times": {"this_property": ["r²SCAN+rVV10 single point with band energies, 6 runs (25 atoms, 192 k-points, spin-polarised): from 21 s (bands at 1 k-point) to 75 s (bands at 320 k-points) on 16 vCPUs (AMD EPYC), summing to 4.7 min.", "BoltzTraP2, band interpolation and Boltzmann transport (25 atoms, 5 bands, 375 irreducible k-points): 5 s on 4 vCPUs (AMD EPYC).", "Together these used 76 vCPU-minutes."]}}